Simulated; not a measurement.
{"formula": "LaPdAuGe2", "space_group": "P4/nmm", "property": "surface energy and work function", "of": {"face": "(1 1 2)", "termination": "Pd, with Ge at 0.13 Å beneath it as cut"}, "method": {"name": "r²SCAN on a slab", "program": "dft", "known_error": "In our r²SCAN tests, work functions were 0.2 eV too low on average and up to 0.7 (37 faces of 16 crystals), and five elements' mean surface energies within 21% of measurement; compounds' are untested."}, "notes": ["The surface stress is rough: in our test on one face of a metal, it went from 0.8 to 1.9 N/m with the mesh and the thickness.", "The cut breaks 10.6 La–Ge (3.33 to 3.36 Å), 5.3 Au–Ge (2.66 Å), 5.3 La–Au (3.43 Å), 5.3 La–Pd (3.39 Å), 5.3 Pd–Ge (2.52 Å) and 2.7 Au–Au (3.13 Å) bonds per nm², for the two new faces together.", "The slab is bare and stoichiometric. A learned potential (PET-OMat) chose its cut and starting positions, from which r²SCAN relaxed it. A reconstruction may have been missed, and no other thickness was tried.", "The values leave out spin–orbit coupling."], "structure": {"origin_choice": 2, "cell": {"a": 4.427, "c": 10.278}, "sites": [["La", "2c", 0.25, 0.25, 0.2546], ["Pd", "2c", 0.25, 0.25, 0.6179], ["Au", "2a", 0.75, 0.25, 0], ["Ge", "2b", 0.75, 0.25, 0.5], ["Ge", "2c", 0.25, 0.25, 0.8573]], "relaxed_in": "r²SCAN", "starting_structure": "a guess, made by putting other elements into another crystal's structure, and relaxing or resizing it with learned potentials", "slab": {"atoms": 40, "thickness_A": 10.7, "surface_cell": {"a": 6.26, "b": 12.04, "gamma": 90.0}}}, "values": {"surface_energy_J_per_m2": 1.0, "work_function_eV": 3.97, "tensile_surface_stress_averaged_over_directions_N_per_m": 1.1, "outer_atoms_move_out_from_slab_middle_A": {"Pd": -0.45}}, "ground_state": {"method": "r²SCAN", "program": "dft", "energy_above_hull_meV_per_atom": 0, "magnetic_order": "none"}, "run_times": {"this_property": ["The learned potential PET-OMat, first guess at the structure, which DFT may not use (10 atoms): 11 s on 4 vCPUs (AMD EPYC).", "The learned potential PET-OMat, screening and relaxations of candidate slabs, 3 runs (at most 112 atoms): from 31 s (1 face) to 5.4 min (13 faces) on 16 vCPUs (AMD EPYC), summing to 6.8 min.", "r²SCAN relaxation in a fixed cell, 4 runs (cell with vacuum): from 35 s (20 atoms, 81 k-points, 6 steps) to 2.4 min (40 atoms, 36 k-points, 5 steps) on 16 vCPUs (Intel Xeon), summing to 6.2 min.", "r²SCAN single point, 8 runs: from 11 s (10 atoms, 1,183 k-points) to 91 s (40 atoms, 81 k-points, cell with vacuum) on 16 vCPUs, summing to 5.3 min.", "Together these used 4.9 vCPU-hours.", "These runs were for 4 cuts of its faces together."]}}